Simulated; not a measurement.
{"subject": "Diffusion of Zn in place of Si, with one Si vacancy, along the Σ11 (113)[1-10] symmetric tilt boundary of CoSi2 (fluorite)", "series": ["Vacancies, alone or with a guest, diffusing along the Σ11 (113)[1-10] symmetric tilt boundary of CoSi2 (fluorite), in which the moving element changes", "Diffusion of Zn in place of Si, with one Si vacancy, along grain boundaries of CoSi2 (fluorite), in which the boundary changes"], "method": "Plane-wave PAW r²SCAN, at a cutoff of 510 eV, with no spin–orbit coupling, zero-point energy, tunnelling or entropy. The periodic cell has 180 sites and one defect, 8.4 Å from its images. Its size is fixed, as are the atoms at its second boundary, 12.1 Å away. The perfect crystal's cell has 96 sites, and meshes that are about as dense. A learned potential proposed the defect's forms and the hops between them, some of several atoms at once, within about 4.5 Å of the boundary. An optimiser of ours then relaxed on r²SCAN's forces the forms that might be lowest, and the forms and saddles of the lowest routes, aiming at 0.03 eV/Å, on 4 k-points and with a Gaussian smearing of 0.25 eV. Those runs had no spin. It passed by those of the host's hops that the potential, corrected by the case's DFT results, put about 0.3 eV or more under their route's top. Hops in which atoms pass from site to site in a ring round the cell, or that take an antisite about half its width from the rest of the defect, were left out. Each relaxed hop was traced from end to end, in steps that move no atom by more than about 1 Å, so a short one may have no points but its ends and its top. No frequencies were calculated. Each energy is a single point on 25 k-points, with a search for lower electronic states, extrapolated from a smearing of 0.15 eV. There the program solves a few k-points and interpolates to the rest, and the search's trials take a coarser mesh. The other methods are such single points on r²SCAN's deciding structures, on 25 k-points, scaled to their own volume of CoSi2: PBEsol (390 eV, lengths × 0.9993) and RPBE (390 eV, lengths × 1.0144). Lengths, charges and moments are r²SCAN's. A route is a chain of hops that carries Zn on without end, at least partly along the named direction, and its migration barrier is its highest point over that defect's lowest form. A guest and its vacancy or extra atom travel together, within about half the cell's width, so routes on which they part are left out. The perfect crystal's search was also given the hops of a route that a separate search of ours had found. Of the host's atoms only Si was sent from site to site, so forms and routes with antisites weren't sought, though any that turned up count. They could raise or lower the barrier. Each migration barrier counts from the lowest state in its own cell, so where the boundary binds the mover it can have a higher one than the crystal and still carry more.", "known_errors": "In random cases without a gap, a second search, twice as hard and on another potential, changed the easiest direction's value by 0.03 eV on average (2% of the mean value), and by over 0.1 eV in 4 of 32, and the other direction's by 0.02 eV on average (1% of the mean value), and by over 0.1 eV in 3 of 32. In tests, mostly of metals' grain boundaries, a new search in a cell of about twice the area changed the easiest direction's value by 0.15 eV on average (8% of the mean value), and by over 0.1 eV in 7 of 12, and the other direction's by 0.13 eV on average (6% of the mean value), and by over 0.1 eV in 3 of 11. One ordered boundary or interface at 0 K isn't a real one, which is more disordered and has many routes. ", "lab_check": "Too few measurements could be compared to pass or fail our migration barriers in conducting compounds. The mean error of r²SCAN was 1.56 eV for 3 loosely measured activation energies of guests in films of TiN (205% of their size, with all of ours too high). Such measurements disagree widely, and a film may have open gaps between its grains.", "clean_boundary": {"method": "r²SCAN", "crystal": "fluorite", "sigma": 11, "disorientation_deg": 50.48, "energy_J_m2": 1.024, "excess_volume_A": 0.06, "roomiest_hole_radius_A": 2.29, "roomiest_hole_radius_in_the_bulk_A": 2.3, "repeat_in_coincidence_cells": 2, "found_by": "A search of 2,272 trials on interatomic potentials, ranked by the learned PET-MAD, varied the grains' slide, the boundary's number of atoms and its repeat, at the crystal's composition. r²SCAN relaxed the lowest candidates, and this is the lowest of those that ended soundly, or the simplest that ties with it."}, "doubts": ["At the boundary a lone Si vacancy's lowest form has antisites in r²SCAN. Those weren't sought systematically beside the guest, so the pair may be only metastable, and its values don't compare with that vacancy's.", "Some of these results are doubtful; see the notes after them."], "in_the_perfect_crystal": [{"defect": "Zn in place of Si, with one Si vacancy", "searched": {"PET-MAD": {"starts": 109, "forms": 21, "paths": 90}, "r²SCAN": {"forms": 8, "paths": 6, "further_tops_looked_at": 4}}, "forms": [{"form": "A", "Zn": {"neighbours_A": {"Co": [2.41, 2.41, 2.42, 2.51], "Si": [2.56, 2.56, 2.57, 2.75, 2.75, 2.75]}, "next_atom_beyond_those_A": 3.64, "Voronoi_volume_A3": 14.3, "from_the_nearest_Si_site_A": 0.18, "Bader_charge_e": 0.36}, "emptiest_Si_site_before_it_was_emptied": {"neighbours_A": {"Co": [2.3, 2.3, 2.3, 2.3], "Si": [2.66, 2.66, 2.66, 2.66, 2.66, 2.66]}, "next_atom_beyond_those_A": 3.76, "Voronoi_volume_A3": 13.5}, "nearest_atom_to_that_site_now_A": 1.92, "Zn_to_that_A": 4.42, "over_the_lowest_form_eV": {"r²SCAN": 0.0}}, {"form": "B", "Zn": {"neighbours_A": {"Co": [2.37, 2.38, 2.38, 2.41], "Si": [2.59, 2.66, 2.66, 2.69, 2.69, 2.69]}, "next_atom_beyond_those_A": 3.72, "Voronoi_volume_A3": 14.1, "from_the_nearest_Si_site_A": 0.03, "Bader_charge_e": 0.35}, "emptiest_Si_site_before_it_was_emptied": {"neighbours_A": {"Co": [2.3, 2.3, 2.3, 2.3], "Si": [2.66, 2.66, 2.66, 2.66, 2.66, 2.66]}, "next_atom_beyond_those_A": 3.76, "Voronoi_volume_A3": 13.5}, "nearest_atom_to_that_site_now_A": 2.07, "Zn_to_that_A": 3.73, "over_the_lowest_form_eV": {"r²SCAN": 0.06}}, {"form": "C", "Zn": {"neighbours_A": {"Co": [2.36, 2.36, 2.37, 2.37], "Si": [2.66, 2.67, 2.67, 2.67, 2.67]}, "next_atom_beyond_those_A": 3.72, "Voronoi_volume_A3": 14.9, "from_the_nearest_Si_site_A": 0.01, "Bader_charge_e": 0.31}, "emptiest_Si_site_before_it_was_emptied": {"neighbours_A": {"Co": [2.3, 2.3, 2.3, 2.3], "Si": [2.66, 2.66, 2.66, 2.66, 2.66, 2.66]}, "next_atom_beyond_those_A": 3.76, "Voronoi_volume_A3": 13.5}, "nearest_atom_to_that_site_now_A": 2.15, "Zn_to_that_A": 2.65, "over_the_lowest_form_eV": {"r²SCAN": 0.09}}, {"form": "D", "Zn": {"neighbours_A": {"Co": [2.37, 2.38, 2.38, 2.38], "Si": [2.66, 2.66, 2.66, 2.67, 2.67, 2.68]}, "next_atom_beyond_those_A": 3.77, "Voronoi_volume_A3": 14.1, "from_the_nearest_Si_site_A": 0.0, "Bader_charge_e": 0.35}, "emptiest_Si_site_before_it_was_emptied": {"neighbours_A": {"Co": [2.3, 2.3, 2.3, 2.3], "Si": [2.66, 2.66, 2.66, 2.66, 2.66, 2.66]}, "next_atom_beyond_those_A": 3.76, "Voronoi_volume_A3": 13.5}, "nearest_atom_to_that_site_now_A": 2.15, "Zn_to_that_A": 4.61, "over_the_lowest_form_eV": {"r²SCAN": 0.1}}, {"form": "E", "Zn": {"neighbours_A": {"Co": [2.43, 2.43, 2.44], "Si": [2.52, 2.52, 2.54, 2.81, 2.81, 2.82]}, "next_atom_beyond_those_A": 3.52, "Voronoi_volume_A3": 15.6, "from_the_nearest_Si_site_A": 0.26, "Bader_charge_e": 0.3}, "emptiest_Si_site_before_it_was_emptied": {"neighbours_A": {"Co": [2.3, 2.3, 2.3, 2.3], "Si": [2.66, 2.66, 2.66, 2.66, 2.66, 2.66]}, "next_atom_beyond_those_A": 3.76, "Voronoi_volume_A3": 13.5}, "nearest_atom_to_that_site_now_A": 2.11, "Zn_to_that_A": 4.34, "host_atoms_well_off_their_sites": 1, "over_the_lowest_form_eV": {"r²SCAN": 0.3}}, {"form": "F", "Zn": {"neighbours_A": {"Co": [2.24, 2.24, 2.68, 2.68], "Si": [2.64, 2.64, 2.64, 2.65]}, "next_atom_beyond_those_A": 3.28, "Voronoi_volume_A3": 15.8, "from_the_nearest_Si_site_A": 1.51, "Bader_charge_e": 0.36}, "emptiest_Si_site_before_it_was_emptied": {"neighbours_A": {"Co": [2.3, 2.3, 2.3, 2.3], "Si": [2.66, 2.66, 2.66, 2.66, 2.66, 2.66]}, "next_atom_beyond_those_A": 3.76, "Voronoi_volume_A3": 13.5}, "nearest_atom_to_that_site_now_A": 1.52, "Zn_to_that_A": 1.52, "over_the_lowest_form_eV": {"r²SCAN": 0.93}}], "main_hops": [{"hop": 1, "between_forms": ["F", "C"], "atoms_that_move_A": [["Zn", 1.51]], "Zn_at_the_top": {"neighbours_A": {"Co": [2.24, 2.24, 2.68, 2.68], "Si": [2.64, 2.64, 2.64, 2.65]}, "next_atom_beyond_those_A": 3.28, "Voronoi_volume_A3": 15.8, "Bader_charge_e": 0.36}, "top": "Its higher end, as no barrier was found between the two.", "top_over_its_two_ends_eV": {"r²SCAN": [0.0, 0.85]}, "top_over_the_lowest_form_eV": {"r²SCAN": 0.93}}, {"hop": 2, "between_forms": ["A", "E"], "atoms_that_move_A": [["Co", 2.45]], "Co_at_the_top": {"neighbours_A": {"Si": [2.16, 2.16, 2.19]}, "next_atom_beyond_those_A": 2.73, "Voronoi_volume_A3": 14.8, "Bader_charge_e": -0.39, "moment_muB": 1.16}, "top_over_its_two_ends_eV": {"r²SCAN": [1.43, 1.13]}, "top_over_the_lowest_form_eV": {"r²SCAN": 1.43}}], "lowest_route_in_any_direction": {"hops_in_a_repeat": 28, "repeat_A": 3.76, "highest_hop": 2, "migration_barrier_eV": {"r²SCAN": 1.43, "PBEsol": 1.4, "RPBE": 1.27}}}], "at_the_boundary": [{"defect": "Zn in place of Si, with one Si vacancy", "searched": {"PET-MAD": {"starts": 700, "forms": 298, "paths": 596}, "r²SCAN": {"forms": 42, "paths": 36, "further_tops_looked_at": 8}}, "forms": [{"form": "A", "Zn": {"height_A": 0.02, "neighbours_A": {"Co": [2.48, 2.68, 2.71, 2.71, 2.8, 2.8], "Si": [2.49, 2.51, 2.76, 2.84, 2.88, 2.88]}, "next_atom_beyond_those_A": 3.49, "Voronoi_volume_A3": 14.9, "from_the_nearest_Si_site_A": 1.11}, "emptiest_Si_site_before_it_was_emptied": {"height_A": 1.13, "neighbours_A": {"Co": [2.19, 2.2, 2.4], "Si": [2.27, 2.49, 2.51, 2.54, 2.72, 2.73]}, "next_atom_beyond_those_A": 3.45, "Voronoi_volume_A3": 12.7}, "nearest_atom_to_that_site_now_A": 1.17, "Zn_to_that_A": 1.17, "over_the_lowest_form_eV": {"r²SCAN": 0.0}}, {"form": "B", "Zn": {"height_A": 1.31, "neighbours_A": {"Co": [2.45, 2.54, 2.55, 2.6], "Si": [2.55, 2.56, 2.57, 2.58, 2.76, 3.02]}, "next_atom_beyond_those_A": 3.56, "Voronoi_volume_A3": 14.8, "from_the_nearest_Si_site_A": 0.09}, "emptiest_Si_site_before_it_was_emptied": {"height_A": 1.13, "neighbours_A": {"Co": [2.21, 2.22, 2.53], "Si": [2.24, 2.51, 2.53, 2.62, 2.77, 2.78]}, "next_atom_beyond_those_A": 3.57, "Voronoi_volume_A3": 13.5}, "nearest_atom_to_that_site_now_A": 1.82, "Zn_to_that_A": 4.92, "over_the_lowest_form_eV": {"r²SCAN": 0.91}}, {"form": "C", "Zn": {"height_A": 0.04, "neighbours_A": {"Co": [2.42, 2.45, 2.49, 2.53], "Si": [2.51, 2.68, 2.72, 2.74, 2.8, 2.84]}, "next_atom_beyond_those_A": 3.57, "Voronoi_volume_A3": 15.7, "from_the_nearest_Si_site_A": 0.19, "moment_muB": -0.0}, "emptiest_Si_site_before_it_was_emptied": {"height_A": 1.49, "neighbours_A": {"Co": [2.26, 2.41, 2.42, 2.43], "Si": [2.49, 2.52, 2.6, 2.63, 2.83]}, "next_atom_beyond_those_A": 3.09, "Voronoi_volume_A3": 13.7}, "nearest_atom_to_that_site_now_A": 2.09, "Zn_to_that_A": 3.72, "over_the_lowest_form_eV": {"r²SCAN": 1.53}}, {"form": "D", "Zn": {"height_A": 1.28, "neighbours_A": {"Co": [2.46, 2.51, 2.54, 2.64], "Si": [2.59, 2.59, 2.6, 2.6, 2.73, 3.09]}, "next_atom_beyond_those_A": 3.6, "Voronoi_volume_A3": 15.3, "from_the_nearest_Si_site_A": 0.14, "moment_muB": 0.0}, "emptiest_Si_site_before_it_was_emptied": {"height_A": 0.04, "neighbours_A": {"Co": [2.28, 2.31, 2.34, 2.4], "Si": [2.57, 2.71, 2.73, 2.78, 2.81, 2.84]}, "next_atom_beyond_those_A": 3.5, "Voronoi_volume_A3": 14.8}, "nearest_atom_to_that_site_now_A": 2.37, "Zn_to_that_A": 3.57, "over_the_lowest_form_eV": {"r²SCAN": 1.55}}, {"form": "E", "Zn": {"height_A": 1.36, "neighbours_A": {"Co": [2.42, 2.48, 2.52, 2.64], "Si": [2.54, 2.55, 2.56, 2.6]}, "next_atom_beyond_those_A": 2.92, "Voronoi_volume_A3": 14.5, "from_the_nearest_Si_site_A": 0.19, "moment_muB": -0.0}, "emptiest_Si_site_before_it_was_emptied": {"height_A": 0.04, "neighbours_A": {"Co": [2.28, 2.31, 2.34, 2.4], "Si": [2.57, 2.71, 2.73, 2.78, 2.81, 2.84]}, "next_atom_beyond_those_A": 3.5, "Voronoi_volume_A3": 14.8}, "nearest_atom_to_that_site_now_A": 2.35, "Zn_to_that_A": 3.47, "over_the_lowest_form_eV": {"r²SCAN": 1.68}}, {"form": "F", "Zn": {"height_A": 1.15, "neighbours_A": {"Si": [2.29, 2.45, 2.49, 2.59, 2.74, 2.76], "Co": [2.32, 2.34, 2.64]}, "next_atom_beyond_those_A": 3.55, "Voronoi_volume_A3": 13.8, "from_the_nearest_Si_site_A": 0.03}, "emptiest_Si_site_before_it_was_emptied": {"height_A": 1.47, "neighbours_A": {"Co": [2.31, 2.44, 2.44, 2.49], "Si": [2.52, 2.54, 2.55, 2.62, 2.86, 2.95]}, "next_atom_beyond_those_A": 3.57, "Voronoi_volume_A3": 14.2}, "nearest_atom_to_that_site_now_A": 2.17, "Zn_to_that_A": 4.44, "over_the_lowest_form_eV": {"r²SCAN": 1.75}}, {"form": "G", "Zn": {"height_A": 2.17, "neighbours_A": {"Co": [2.44, 2.46, 2.53, 2.63], "Si": [2.49, 2.58, 2.67, 2.72, 2.81, 3.13]}, "next_atom_beyond_those_A": 3.72, "Voronoi_volume_A3": 15.6, "from_the_nearest_Si_site_A": 0.12}, "emptiest_Si_site_before_it_was_emptied": {"height_A": 1.49, "neighbours_A": {"Co": [2.26, 2.41, 2.42, 2.43], "Si": [2.49, 2.52, 2.6, 2.63, 2.83]}, "next_atom_beyond_those_A": 3.09, "Voronoi_volume_A3": 13.7}, "nearest_atom_to_that_site_now_A": 2.19, "Zn_to_that_A": 2.59, "over_the_lowest_form_eV": {"r²SCAN": 1.76}}, {"form": "H", "Zn": {"height_A": 1.15, "neighbours_A": {"Si": [2.29, 2.45, 2.51, 2.62, 2.72, 2.73], "Co": [2.32, 2.33, 2.63]}, "next_atom_beyond_those_A": 3.56, "Voronoi_volume_A3": 13.8, "from_the_nearest_Si_site_A": 0.07}, "emptiest_Si_site_before_it_was_emptied": {"height_A": 2.4, "neighbours_A": {"Co": [2.23, 2.31, 2.32, 2.34, 2.55], "Si": [2.54, 2.67, 2.67, 2.68, 2.81, 2.82]}, "next_atom_beyond_those_A": 3.57, "Voronoi_volume_A3": 13.0}, "nearest_atom_to_that_site_now_A": 2.14, "Zn_to_that_A": 3.59, "over_the_lowest_form_eV": {"r²SCAN": 1.86}}, {"form": "I", "Zn": {"height_A": 1.36, "neighbours_A": {"Co": [2.44, 2.51, 2.54, 2.63], "Si": [2.49, 2.53, 2.64]}, "next_atom_beyond_those_A": 2.98, "Voronoi_volume_A3": 16.1, "from_the_nearest_Si_site_A": 0.2}, "emptiest_Si_site_before_it_was_emptied": {"height_A": 2.29, "neighbours_A": {"Co": [2.28, 2.3, 2.32, 2.58], "Si": [2.57, 2.63, 2.63, 2.71, 2.71, 2.71]}, "next_atom_beyond_those_A": 3.45, "Voronoi_volume_A3": 13.8}, "nearest_atom_to_that_site_now_A": 2.2, "Zn_to_that_A": 2.56, "over_the_lowest_form_eV": {"r²SCAN": 1.94}}], "main_hops": [{"hop": 1, "between_forms": ["I", "one that isn't listed"], "atoms_that_move_A": [["Si", 2.31]], "Si_at_the_top": {"height_A": 0.97, "neighbours_A": {"Co": [2.19, 2.19]}, "next_atom_beyond_those_A": 2.63, "Voronoi_volume_A3": 17.8, "moment_muB": -0.01}, "top_over_the_lowest_form_eV": {"r²SCAN": 2.38}}, {"hop": 2, "between_forms": ["one that isn't listed", "B"], "atoms_that_move_A": [["Si", 2.71]], "Si_at_the_top": {"height_A": 0.66, "neighbours_A": {"Co": [2.2], "Si": [2.33]}, "next_atom_beyond_those_A": 2.59, "Voronoi_volume_A3": 17.2, "moment_muB": -0.01}, "top_over_the_lowest_form_eV": {"r²SCAN": 2.39}}, {"hop": 3, "between_forms": ["G", "I"], "atoms_that_move_A": [["Zn", 2.52]], "Zn_at_the_top": {"height_A": 1.55, "neighbours_A": {"Co": [2.3, 2.35], "Si": [2.56, 2.74, 2.79]}, "next_atom_beyond_those_A": 2.94, "Voronoi_volume_A3": 17.4}, "top_over_its_two_ends_eV": {"r²SCAN": [0.64, 0.45]}, "top_over_the_lowest_form_eV": {"r²SCAN": 2.4}}, {"hop": 4, "between_forms": ["B", "D"], "atoms_that_move_A": [["Si", 2.73]], "Si_at_the_top": {"height_A": 0.67, "neighbours_A": {"Co": [2.19, 2.79], "Si": [2.33, 2.56, 2.72, 2.75]}, "next_atom_beyond_those_A": 3.08, "Voronoi_volume_A3": 17.2, "moment_muB": -0.0}, "top_over_its_two_ends_eV": {"r²SCAN": [1.56, 0.92]}, "top_over_the_lowest_form_eV": {"r²SCAN": 2.47}}, {"hop": 5, "between_forms": ["F", "one that isn't listed"], "atoms_that_move_A": [["Si", 2.42]], "Si_at_the_top": {"height_A": 1.44, "neighbours_A": {"Co": [2.22, 2.23]}, "next_atom_beyond_those_A": 2.52, "Voronoi_volume_A3": 16.1}, "top_over_the_lowest_form_eV": {"r²SCAN": 2.62}}, {"hop": 6, "between_forms": ["one that isn't listed", "one that isn't listed"], "atoms_that_move_A": [["Si", 2.81]], "Si_at_the_top": {"height_A": 0.73, "neighbours_A": {"Co": [2.19, 2.74], "Si": [2.33, 2.57, 2.65], "Zn": [2.67]}, "next_atom_beyond_those_A": 3.07, "Voronoi_volume_A3": 17.0, "moment_muB": 0.0}, "top_over_the_lowest_form_eV": {"r²SCAN": 2.65}}, {"hop": 7, "between_forms": ["C", "E"], "atoms_that_move_A": [["Zn", 3.55]], "Zn_at_the_top": {"height_A": 0.77, "neighbours_A": {"Co": [2.29, 2.48, 2.7], "Si": [2.29, 2.75, 2.76]}, "next_atom_beyond_those_A": 2.93, "Voronoi_volume_A3": 16.4}, "top_over_its_two_ends_eV": {"r²SCAN": [1.14, 0.99]}, "top_over_the_lowest_form_eV": {"r²SCAN": 2.67}}, {"hop": 8, "between_forms": ["H", "F"], "atoms_that_move_A": [["Si", 2.4]], "Si_at_the_top": {"height_A": 1.51, "neighbours_A": {"Co": [2.18, 2.19]}, "next_atom_beyond_those_A": 2.64, "Voronoi_volume_A3": 17.2}, "top_over_its_two_ends_eV": {"r²SCAN": [0.81, 0.92]}, "top_over_the_lowest_form_eV": {"r²SCAN": 2.67}}], "lowest_route_along_[1-10]": {"hops_in_a_repeat": 15, "repeat_A": {"[1-10]": 7.52, "[33-2]": 0.0}, "highest_hop": 4, "migration_barrier_eV": {"r²SCAN": 2.47, "PBEsol": 2.3, "RPBE": 2.07}}, "lowest_route_along_[33-2]": {"hops_in_a_repeat": 34, "repeat_A": {"[1-10]": 9.4, "[33-2]": 6.23}, "highest_hop": 8, "migration_barrier_eV": {"r²SCAN": 2.67, "PBEsol": 2.7, "RPBE": 2.34}}}], "result": {"in the perfect crystal": {"migration_barrier_eV": {"r²SCAN": 1.43, "PBEsol": 1.4, "RPBE": 1.27}}, "along [1-10]": {"migration_barrier_eV": {"r²SCAN": 2.47, "PBEsol": 2.3, "RPBE": 2.07}}, "along [33-2]": {"migration_barrier_eV": {"r²SCAN": 2.67, "PBEsol": 2.7, "RPBE": 2.34}}, "segregation_energy_eV_negative_if_bound": {"r²SCAN": -2.79, "PBEsol": -2.73, "RPBE": -2.37}, "easiest_top_over_the_lowest_state_in_the_perfect_crystal_eV": {"r²SCAN": -0.33, "PBEsol": -0.44, "RPBE": -0.29}, "easiest_direction_less_the_perfect_crystal_eV": {"r²SCAN": 1.04, "PBEsol": 0.89, "RPBE": 0.8}, "agreement": "The methods agree on the sign. In r²SCAN, PBEsol and RPBE the migration barrier is higher along the boundary. They span 0.24 eV, or 23% of the largest.", "with_the_segregation_energy_counted": {"about": "That difference plus the segregation energy is the change in the activation energy of the flux that this defect carries, while it's dilute and in equilibrium with the perfect crystal. A strongly bound one soon fills its sites, and then gains less. Another defect may carry more.", "easiest_direction_less_the_perfect_crystal_eV": {"r²SCAN": -1.75, "PBEsol": -1.84, "RPBE": -1.56}, "agreement": "The methods agree on the sign. In r²SCAN, PBEsol and RPBE that flux has a lower activation energy along the boundary. They span 0.28 eV, or 15% of the largest."}, "log10_rates": {"about": "The common logarithm of (kT/h) exp(−E/kT), per second, with that migration barrier as E. The prefactor is assumed, and entropies and correlation are left out, so it may be off by a few powers of ten. It's for a defect that is already there.", "at_100_C": {"easiest direction": {"r²SCAN": -20.5, "PBEsol": -18.2, "RPBE": -15.1, "spread": 5.4}, "perfect crystal": {"r²SCAN": -6.4, "PBEsol": -6.0, "RPBE": -4.3, "spread": 2.1}}, "at_400_C": {"easiest direction": {"r²SCAN": -5.3, "PBEsol": -4.1, "RPBE": -2.4, "spread": 2.9}, "perfect crystal": {"r²SCAN": 2.4, "PBEsol": 2.7, "RPBE": 3.6, "spread": 1.2}}}}, "structures": {"of": "Zn in place of Si, with one Si vacancy, at the boundary, relaxed in r²SCAN", "cell_A": [[9.3966, 6.233, 0.0], [-5.638, 6.233, 0.0], [0.0, 0.0, 24.167]], "boundary_at_z_A": 12.08, "symbols": "Co Co Co Co Co Co Si Si Si Si Si Si Si Si Si Si Si Si Si Si Si Si Si Si Si Si Co Co Co Co Co Co Co Co Co Co Co Co Co Co Co Co Co Co Co Co Co Co Co Co Co Co Co Co Co Co Co Co Co Co Co Co Co Co Co Co Co Co Co Co Co Co Co Co Co Co Co Co Co Co Si Si Si Si Si Si Si Si Si Si Si Si Si Si Si Si Si Si Si Si Si Si Si Si Si Si Si Si Si Si Si Si Si Si Si Si Si Si Si Si Si Si Si Si Si Si Si Si Si Si Si Si Si Si Si Si Si Si Si Si Si Si Si Si Si Si Si Si Si Si Si Si Si Si Si Si Si Si Si Si Si Si Si Si Si Si Si Si Si Si Si Si Si Si Si Si Si Si Zn", "lowest_form_A": [[7.51, 2.23, 22.85], [1.81, 0.6, 24.09], [5.7, 0.65, 24.14], [9.39, 8.46, 22.85], [3.69, 6.83, 24.09], [7.58, 6.89, 24.14], [5.77, 3.02, 0.04], [1.75, 3.0, 0.04], [3.74, 4.72, 1.1], [7.53, 4.78, 1.14], [3.75, 0.21, 1.38], [7.53, 0.15, 1.49], [1.9, 6.19, 22.57], [3.75, 0.09, 22.69], [7.52, 4.69, 23.04], [3.75, 4.53, 23.04], [7.65, 9.26, 0.04], [3.63, 9.23, 0.04], [5.62, 10.95, 1.1], [9.41, 11.02, 1.14], [5.63, 6.44, 1.38], [9.41, 6.39, 1.49], [3.78, 12.42, 22.57], [5.63, 6.33, 22.69], [9.4, 10.92, 23.04], [5.63, 10.76, 23.04], [5.64, 4.11, 2.04], [1.87, 4.05, 2.06], [3.76, 1.2, 3.46], [7.51, 1.21, 3.49], [3.76, 4.62, 5.27], [7.52, 4.63, 5.29], [1.88, 1.73, 6.74], [5.62, 1.75, 6.79], [5.63, 5.16, 8.53], [1.87, 5.16, 8.54], [7.52, 2.31, 10.0], [3.69, 2.29, 10.05], [1.87, 4.01, 10.82], [7.58, 5.61, 12.01], [3.71, 5.62, 12.06], [3.63, 2.14, 14.05], [7.49, 2.2, 14.13], [5.62, 5.02, 15.51], [1.88, 5.05, 15.57], [5.61, 1.62, 17.31], [1.88, 1.61, 17.36], [7.52, 4.5, 18.78], [3.76, 4.49, 18.84], [3.76, 1.06, 20.59], [7.51, 1.07, 20.58], [1.85, 3.91, 22.08], [5.66, 3.96, 22.09], [7.52, 10.34, 2.04], [3.75, 10.28, 2.06], [5.64, 7.44, 3.46], [9.39, 7.44, 3.49], [5.64, 10.86, 5.28], [9.39, 10.86, 5.29], [3.76, 7.97, 6.74], [7.53, 7.98, 6.79], [7.51, 11.4, 8.55], [3.79, 11.4, 8.57], [9.45, 8.56, 10.04], [5.63, 8.46, 10.01], [3.74, 10.18, 10.77], [9.45, 11.9, 12.02], [5.59, 11.62, 12.04], [5.67, 8.32, 14.12], [9.51, 8.43, 14.06], [7.51, 11.27, 15.49], [3.78, 11.27, 15.52], [7.54, 7.85, 17.29], [3.76, 7.85, 17.33], [9.39, 10.73, 18.79], [5.64, 10.72, 18.83], [5.65, 7.29, 20.58], [9.39, 7.3, 20.59], [3.73, 10.14, 22.08], [7.54, 10.19, 22.09], [5.64, 1.8, 2.3], [1.88, 1.76, 2.3], [3.77, 3.49, 3.29], [7.51, 3.49, 3.31], [1.87, 5.18, 4.07], [5.64, 5.19, 4.07], [1.88, 0.64, 4.74], [5.63, 0.65, 4.76], [3.76, 2.31, 5.56], [7.5, 2.32, 5.57], [1.88, 4.04, 6.47], [5.63, 4.05, 6.46], [3.74, 5.72, 7.27], [7.54, 5.72, 7.3], [7.51, 1.18, 7.96], [3.73, 1.18, 8.01], [1.88, 2.83, 8.74], [5.59, 2.88, 8.76], [7.46, 4.63, 9.71], [3.82, 4.59, 9.72], [7.48, 0.04, 10.52], [5.65, 6.13, 10.63], [5.6, 1.69, 10.95], [3.73, 3.29, 12.09], [7.6, 3.23, 12.11], [5.58, 1.52, 13.19], [5.66, 6.02, 13.45], [1.85, 6.1, 13.56], [3.73, 4.46, 14.34], [7.54, 4.51, 14.32], [5.56, 2.75, 15.33], [1.88, 2.76, 15.37], [7.51, 1.06, 16.13], [3.72, 1.05, 16.09], [7.52, 5.59, 16.77], [3.76, 5.59, 16.81], [5.63, 3.92, 17.61], [1.88, 3.92, 17.62], [7.5, 2.19, 18.5], [3.76, 2.19, 18.52], [5.64, 0.51, 19.31], [1.87, 0.5, 19.34], [1.87, 5.05, 20.02], [5.65, 5.05, 20.03], [7.51, 3.39, 20.75], [3.76, 3.35, 20.82], [1.95, 1.62, 21.76], [5.56, 1.65, 21.78], [7.52, 8.03, 2.3], [3.76, 8.0, 2.3], [5.65, 9.72, 3.29], [9.39, 9.72, 3.3], [3.76, 11.42, 4.06], [7.52, 11.42, 4.07], [3.76, 6.87, 4.73], [7.52, 6.88, 4.76], [5.65, 8.54, 5.56], [9.4, 8.55, 5.57], [3.76, 10.29, 6.46], [7.51, 10.28, 6.47], [5.64, 11.96, 7.28], [9.4, 11.96, 7.29], [9.42, 7.41, 8.01], [5.64, 7.4, 7.95], [3.77, 9.07, 8.69], [7.55, 9.11, 8.78], [9.31, 10.87, 9.75], [5.73, 10.79, 9.75], [9.53, 6.29, 10.61], [7.44, 12.42, 10.66], [3.75, 7.77, 10.95], [7.56, 7.87, 10.94], [5.58, 9.36, 12.1], [9.41, 9.56, 12.09], [7.59, 7.72, 13.18], [3.74, 7.71, 13.23], [7.43, 12.3, 13.4], [3.85, 12.35, 13.5], [5.65, 10.66, 14.31], [9.39, 10.74, 14.32], [7.57, 8.99, 15.31], [3.78, 8.99, 15.35], [9.43, 7.29, 16.07], [5.64, 7.27, 16.14], [9.38, 11.84, 16.78], [5.65, 11.82, 16.8], [7.51, 10.16, 17.6], [3.77, 10.16, 17.61], [9.4, 8.42, 18.5], [5.66, 8.42, 18.5], [7.53, 6.75, 19.3], [3.75, 6.74, 19.33], [3.75, 11.28, 20.03], [7.52, 11.28, 20.03], [9.39, 9.62, 20.75], [5.64, 9.58, 20.81], [3.83, 7.86, 21.75], [7.44, 7.88, 21.78], [1.87, 1.64, 12.06]], "top_of_the_easiest_route_A": [[7.51, 2.23, 22.85], [1.81, 0.6, 24.09], [5.7, 0.65, 24.14], [9.39, 8.46, 22.85], [3.69, 6.83, 24.09], [7.58, 6.89, 24.14], [5.77, 3.02, 0.04], [1.75, 3.0, 0.04], [3.74, 4.72, 1.1], [7.53, 4.78, 1.14], [3.75, 0.21, 1.38], [7.53, 0.15, 1.49], [1.9, 6.19, 22.57], [3.75, 0.09, 22.69], [7.52, 4.69, 23.04], [3.75, 4.53, 23.04], [7.65, 9.26, 0.04], [3.63, 9.23, 0.04], [5.62, 10.95, 1.1], [9.41, 11.02, 1.14], [5.63, 6.44, 1.38], [9.41, 6.39, 1.49], [3.78, 12.42, 22.57], [5.63, 6.33, 22.69], [9.4, 10.92, 23.04], [5.63, 10.76, 23.04], [5.64, 4.11, 2.04], [1.87, 4.05, 2.05], [3.76, 1.22, 3.45], [7.52, 1.22, 3.48], [3.76, 4.64, 5.26], [7.52, 4.65, 5.27], [1.91, 1.78, 6.76], [5.64, 1.77, 6.74], [5.63, 5.22, 8.48], [1.84, 5.21, 8.54], [7.57, 2.38, 9.85], [3.79, 2.39, 10.04], [1.88, 4.01, 10.79], [7.58, 5.67, 11.83], [3.53, 5.71, 11.92], [3.75, 2.1, 14.08], [7.49, 2.08, 14.18], [5.62, 4.98, 15.64], [1.88, 5.0, 15.55], [5.63, 1.59, 17.34], [1.88, 1.59, 17.34], [7.52, 4.49, 18.81], [3.75, 4.47, 18.86], [3.76, 1.05, 20.59], [7.51, 1.06, 20.59], [1.85, 3.91, 22.08], [5.66, 3.96, 22.1], [7.53, 10.34, 2.03], [3.75, 10.28, 2.06], [5.65, 7.45, 3.45], [9.4, 7.45, 3.49], [5.65, 10.88, 5.26], [9.4, 10.88, 5.26], [3.77, 7.99, 6.7], [7.53, 8.02, 6.77], [7.53, 11.45, 8.52], [3.8, 11.43, 8.5], [9.45, 8.56, 9.99], [5.63, 8.55, 10.0], [3.8, 10.24, 10.72], [9.44, 11.75, 12.07], [5.57, 11.83, 12.04], [5.63, 8.46, 14.14], [9.38, 8.36, 14.14], [7.51, 11.26, 15.52], [3.74, 11.26, 15.55], [7.51, 7.84, 17.34], [3.74, 7.83, 17.33], [9.39, 10.72, 18.8], [5.63, 10.7, 18.84], [5.64, 7.29, 20.59], [9.4, 7.3, 20.59], [3.73, 10.14, 22.08], [7.54, 10.19, 22.09], [5.64, 1.8, 2.29], [1.88, 1.77, 2.29], [3.77, 3.5, 3.28], [7.51, 3.5, 3.3], [1.88, 5.2, 4.04], [5.64, 5.2, 4.06], [1.9, 0.66, 4.75], [5.63, 0.67, 4.74], [3.77, 2.34, 5.54], [7.52, 2.34, 5.55], [1.88, 4.08, 6.45], [5.64, 4.08, 6.45], [3.73, 5.75, 7.26], [7.54, 5.76, 7.27], [7.52, 1.2, 7.93], [3.8, 1.23, 8.02], [1.93, 2.89, 8.71], [5.63, 2.9, 8.74], [7.46, 4.66, 9.68], [3.8, 4.69, 9.68], [7.34, 0.17, 10.56], [5.6, 6.22, 10.59], [1.94, 1.59, 10.96], [3.72, 3.33, 12.13], [6.15, 2.97, 11.41], [5.64, 1.42, 13.07], [1.84, 1.42, 13.22], [1.85, 6.05, 13.54], [3.78, 4.42, 14.41], [7.48, 4.39, 14.32], [5.6, 2.7, 15.33], [1.88, 2.72, 15.36], [7.5, 1.01, 16.14], [3.75, 1.04, 16.12], [7.51, 5.58, 16.79], [3.75, 5.57, 16.84], [5.62, 3.89, 17.65], [1.88, 3.9, 17.64], [7.51, 2.18, 18.51], [3.76, 2.17, 18.52], [5.64, 0.5, 19.33], [1.87, 0.49, 19.34], [1.86, 5.04, 20.04], [5.64, 5.04, 20.03], [7.51, 3.38, 20.76], [3.76, 3.34, 20.83], [1.95, 1.62, 21.76], [5.56, 1.64, 21.78], [7.52, 8.04, 2.29], [3.77, 8.0, 2.29], [5.65, 9.73, 3.28], [9.39, 9.73, 3.3], [3.77, 11.43, 4.05], [7.53, 11.44, 4.05], [3.77, 6.89, 4.72], [7.52, 6.9, 4.75], [5.66, 8.57, 5.54], [9.42, 8.57, 5.56], [3.77, 10.3, 6.43], [7.53, 10.32, 6.46], [5.66, 11.99, 7.25], [9.4, 11.99, 7.26], [9.42, 7.44, 7.95], [5.64, 7.45, 7.95], [3.8, 9.11, 8.65], [7.53, 9.15, 8.75], [9.32, 10.87, 9.74], [5.76, 10.87, 9.74], [9.4, 6.3, 10.49], [7.62, 12.48, 10.62], [3.69, 7.88, 10.94], [7.53, 7.94, 10.94], [5.52, 9.45, 12.12], [9.48, 9.41, 12.12], [7.48, 7.7, 13.19], [3.75, 7.71, 13.23], [7.52, 12.24, 13.43], [3.69, 12.25, 13.49], [5.63, 10.72, 14.35], [9.38, 10.66, 14.35], [7.51, 8.98, 15.36], [3.73, 8.98, 15.35], [9.39, 7.26, 16.15], [5.63, 7.27, 16.12], [9.39, 11.8, 16.79], [5.63, 11.8, 16.81], [7.5, 10.15, 17.62], [3.76, 10.14, 17.63], [9.39, 8.41, 18.51], [5.63, 8.4, 18.51], [7.52, 6.73, 19.33], [3.75, 6.73, 19.33], [3.75, 11.28, 20.03], [7.52, 11.28, 20.03], [9.39, 9.61, 20.76], [5.64, 9.58, 20.82], [3.83, 7.86, 21.76], [7.44, 7.88, 21.78], [5.61, 5.96, 13.39]]}, "notes_on_the_results": {"doubts": ["For Zn in place of Si, with one Si vacancy, in the perfect crystal: the final single point at its highest point in any direction is magnetic, which lowers it by 0.06 eV in r²SCAN, and it wasn't relaxed in that state."]}, "run_times": ["search for forms and paths on the learned potential PET-MAD, 2 runs (95 to 179 atoms): 30 to 9,380 s each on 16 vCPUs (AMD EPYC 9755, Intel Xeon 6975P-C).", "r²SCAN relaxations of forms, paths and saddles in the DFT code, 23 runs (95 to 179 atoms): 14 to 194 s each on one H100.", "force constants on the learned potential PET-MAD, from which DFT's optimiser starts, 20 runs (95 to 179 atoms): 53 to 730 s each on 8 vCPUs (AMD EPYC 9755, AMD EPYC 9845).", "search for forms and paths on the learned potential PET-MAD, 13 runs (95 to 179 atoms): 1 to 1,686 s each on 8 vCPUs (AMD EPYC 9755).", "r²SCAN single point, with a search for lower electronic states, in the DFT code, 19 runs (95 to 180 atoms): 55 to 110 s each on one H100.", "PBEsol stresses of the perfect crystal, for its lattice, in the DFT code (3 atoms): 6 s on 16 vCPUs (AMD EPYC).", "PBEsol single point, with a search for lower electronic states, in the DFT code, 5 runs (179 to 180 atoms): 25 to 41 s each on one H100.", "RPBE stresses of the perfect crystal, for its lattice, in the DFT code (3 atoms): 6 s on 16 vCPUs (AMD EPYC).", "RPBE single point, with a search for lower electronic states, in the DFT code, 4 runs (179 atoms): 24 to 38 s each on one H100.", "RPBE single point, with a search for lower electronic states, in the DFT code (180 atoms): 26 s on one H200.", "r²SCAN relaxations of forms, paths and saddles in the DFT code, 7 runs (95 atoms): 263 to 853 s each on 8 vCPUs (AMD EPYC 9755).", "r²SCAN single point, with a search for lower electronic states, in the DFT code, 7 runs (95 to 96 atoms): 340 to 1,451 s each on 8 vCPUs (AMD EPYC, AMD EPYC 9755).", "r²SCAN single point, with a search for lower electronic states, in the DFT code, in which at least one calculation stopped for want of memory (95 atoms): 1,203 s on 8 vCPUs (AMD EPYC 9755).", "PBEsol single point, with a search for lower electronic states, in the DFT code, 4 runs (95 to 96 atoms): 149 to 361 s each on 8 vCPUs (AMD EPYC, AMD EPYC 9755).", "RPBE single point, with a search for lower electronic states, in the DFT code, 4 runs (95 to 96 atoms): 137 to 434 s each on 8 vCPUs (AMD EPYC, AMD EPYC 9755)."]}